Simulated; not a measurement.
{"material": "Mo3Si", "structure_type": "A15", "space_group": "Pm-3n (223)", "method": "Plane-wave PAW DFT, on a perfect, fully ordered crystal. r²SCAN, PBEsol and RPBE each relaxed it at 0 K within its space group, and searched its primitive cell for a lower electronic or magnetic state. Each keeps its own lattice. The main method is r²SCAN, whose lattice and moments any further method takes, with no such search. Spin–orbit coupling is left out unless it's named. The linearised Boltzmann equation was solved with harmonic phonons and their couplings from density-functional perturbation theory. It leaves out thermal expansion, anharmonicity, defects, and scattering by other electrons or by spins. A mean resistivity is that of the mean conductivity. A mean free path is the Fermi surface's ρλ over the resistivity, unless it's weighted by the current.", "lab_check": "This method missed its lab check. At room temperature the main method differed from the measured phonon-limited resistivities of 10 compounds by a factor of 1.6 on average (7 too low). Studies of one compound can differ by 70%. It differed from 16 less certain values, most of which include defects' resistance, by a factor of 1.9 on average (15 too low).", "conventional_cell_by_method": {"r²SCAN": {"a_A": 4.8839}, "PBEsol": {"a_A": 4.8609}, "RPBE": {"a_A": 4.9274}}, "primitive_cell_in_r²SCAN": {"vectors_A": [[4.8839, 0.0, 0.0], [0.0, 4.8839, 0.0], [0.0, 0.0, 4.8839]], "fractional_sites": [["Si", 0.5, 0.5, 0.5], ["Si", 0.0, 0.0, 0.0], ["Mo", 0.0, 0.5, 0.25], ["Mo", 0.0, 0.5, 0.75], ["Mo", 0.5, 0.75, 0.0], ["Mo", 0.5, 0.25, 0.0], ["Mo", 0.75, 0.0, 0.5], ["Mo", 0.25, 0.0, 0.5]]}, "by_method": {"r²SCAN": {"resistivity_uohm_cm": {"295 K": 13.0, "373 K": 17.0, "673 K": 32.0}, "at_295_K": {"mean_free_path_nm": 7.38, "current_weighted_mean_free_path_nm": 7.68}, "on_the_0_K_Fermi_surface": {"electron_phonon_coupling": 0.434, "transport_coupling": 0.416, "log_mean_phonon_meV": 25.1, "squared_plasma_energy_eV2": 34.3}}, "PBEsol": {"resistivity_uohm_cm": {"295 K": 12.5, "373 K": 16.4, "673 K": 31.1}, "at_295_K": {"mean_free_path_nm": 7.67, "current_weighted_mean_free_path_nm": 7.97}, "on_the_0_K_Fermi_surface": {"electron_phonon_coupling": 0.405, "transport_coupling": 0.387, "log_mean_phonon_meV": 25.0, "squared_plasma_energy_eV2": 33.3}}, "RPBE": {"resistivity_uohm_cm": {"295 K": 14.3, "373 K": 18.7, "673 K": 35.1}, "at_295_K": {"mean_free_path_nm": 6.84, "current_weighted_mean_free_path_nm": 7.12}, "on_the_0_K_Fermi_surface": {"electron_phonon_coupling": 0.428, "transport_coupling": 0.41, "log_mean_phonon_meV": 23.7, "squared_plasma_energy_eV2": 31.0}}, "r²SCAN with spin–orbit coupling": {"resistivity_uohm_cm": {"295 K": 13.2, "373 K": 17.3, "673 K": 32.6}, "at_295_K": {"mean_free_path_nm": 7.33, "current_weighted_mean_free_path_nm": 7.64}, "on_the_0_K_Fermi_surface": {"electron_phonon_coupling": 0.431, "transport_coupling": 0.413, "log_mean_phonon_meV": 25.1, "squared_plasma_energy_eV2": 33.6}}}, "mean_resistivity_at_295_K": {"range_across_methods_as_percent_of_their_mean": 14.0, "over_copper's_in_the_same_functional": {"r²SCAN": 7.84, "PBEsol": 7.71, "RPBE": 7.68, "r²SCAN with spin–orbit coupling": 7.98}}, "convergence_in_r²SCAN_at_295_K": {"meshes": {"electrons": [12, 12, 12], "phonons": [3, 3, 3], "scattering": [12, 12, 12]}, "compared_with": "only a scattering mesh of half the divisions", "largest_change_of_the_resistivity_along_an_axis_percent": -1.1}, "run_times": ["r²SCAN relaxation of the crystal, with a search for lower electronic states, in the DFT code (8 atoms): 31 s on 16 vCPUs (AMD EPYC).", "PBEsol relaxation of the crystal, with a search for lower electronic states, in the DFT code (8 atoms): 26 s on 32 vCPUs (AMD EPYC).", "RPBE relaxation of the crystal, with a search for lower electronic states, in the DFT code (8 atoms): 28 s on 32 vCPUs (AMD EPYC).", "r²SCAN phonons and phonon-limited resistivity, in the DFT code, 2 runs (8 atoms): 442 to 556 s each on 32 vCPUs (AMD EPYC).", "PBEsol phonons and phonon-limited resistivity, in the DFT code, 2 runs (8 atoms): 291 to 381 s each on 32 vCPUs (AMD EPYC).", "RPBE phonons and phonon-limited resistivity, in the DFT code, 2 runs (8 atoms): 351 to 447 s each on 32 vCPUs (AMD EPYC).", "r²SCAN with spin–orbit coupling phonons and phonon-limited resistivity, in the DFT code, 2 runs (8 atoms): 1,828 to 2,628 s each on 32 vCPUs (AMD EPYC)."]}